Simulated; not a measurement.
{"material": "amorphous C₅₈H₄₂ at 1.944 g/cm³", "nominal_atomic_percent": {"C": 58.0, "H": 42.0}, "how_its_cells_were_made": "Learned potentials (NEPs) cooled 6 melts of about 143 atoms (starting temperature 4000 K) at 8.8 to 35 K/ps, at the stated density. Of several coolings of each, the amorphous one of lowest energy was annealed by the learned potential PET-MAD. The amorphous ones were 5 from NEP89. VASP, in r²SCAN+rVV10 without spin, then relaxed each glass's atoms at 0 K. Springs hindered gas molecules from forming while it was hot. The density is an input. So fast a quench leaves far more dangling bonds than a real film has, and the composition may really crystallise or unmix.", "remarks": ["Some of these results are doubtful; see the notes after them."], "cell": "Number 2 of 5. One cell's values scatter about the glass's.", "atoms_in_the_cell": {"C": 83, "H": 60}, "structure": {"method": "A learned potential's quench, last relaxed in r²SCAN+rVV10 by our DFT code.", "cubic_cell_side_angstrom": 9.666, "positions_angstrom": {"C": [[7.11, 2.63, 3.62], [9.37, 2.51, 9.09], [6.08, 6.66, 6.9], [6.57, 4.67, 4.73], [7.74, 1.19, 1.81], [7.91, 6.52, 5.12], [5.94, 7.86, 7.78], [4.58, 6.39, 3.24], [3.19, 9.34, 2.93], [9.35, 1.91, 3.37], [2.51, 7.49, 9.66], [6.02, 2.71, 5.95], [8.55, 7.32, 2.32], [4.44, 2.83, 8.3], [4.8, 4.17, 0.67], [3.38, 4.37, 0.57], [5.95, 7.7, 9.25], [6.77, 1.83, 2.53], [0.3, 0.27, 1.47], [8.44, 2.86, 3.88], [9.04, 1.12, 2.26], [3.02, 0.93, 7.76], [1.96, 6.67, 2.59], [4.74, 0.75, 5.25], [0.8, 0.48, 6.61], [2.26, 2.59, 2.1], [2.04, 1.16, 6.77], [5.6, 9.09, 7.22], [9.14, 7.2, 4.66], [3.23, 3.84, 3.84], [2.83, 0.01, 8.74], [3.07, 4.69, 2.78], [6.83, 5.6, 7.66], [4.49, 8.61, 2.86], [1.14, 4.66, 1.2], [1.31, 7.99, 7.65], [5.73, 4.78, 1.49], [4.46, 1.55, 7.59], [2.45, 4.03, 1.67], [3.12, 4.86, 7.84], [2.22, 5.13, 5.62], [0.58, 1.55, 4.47], [5.28, 1.71, 0.56], [2.38, 2.18, 5.89], [6.14, 3.29, 4.52], [3.45, 4.28, 5.2], [8.76, 8.92, 7.96], [8.91, 4.03, 4.73], [2.23, 8.43, 8.57], [2.71, 4.78, 9.17], [5.46, 0.49, 9.52], [4.77, 7.69, 4.01], [0.01, 0.82, 5.5], [2.11, 8.77, 3.87], [1.21, 4.66, 9.34], [5.37, 1.76, 2.04], [5.34, 0.51, 8.12], [1.11, 6.5, 7.51], [8.33, 0.24, 5.31], [1.35, 7.68, 3.25], [7.84, 5.07, 4.92], [6.77, 7.13, 5.63], [4.73, 1.98, 6.13], [1.82, 2.14, 4.63], [5.59, 8.88, 0.46], [9.55, 7.47, 3.42], [3.27, 6.05, 2.86], [2.5, 2.72, 3.56], [7.17, 4.46, 1.16], [3.75, 3.7, 7.46], [3.57, 3.06, 6.1], [1.25, 6.07, 1.53], [8.17, 2.62, 8.2], [5.61, 5.73, 2.57], [5.47, 9.25, 5.84], [2.43, 5.82, 6.94], [1.11, 6.91, 0.34], [0.86, 3.36, 8.62], [0.32, 9.03, 7.42], [6.04, 8.21, 4.92], [4.97, 2.93, 9.57], [0.63, 5.99, 8.9], [5.34, 8.46, 1.78]], "H": [[3.96, 7.71, 4.72], [7.25, 3.52, 0.64], [6.02, 3.53, 6.66], [1.26, 2.27, 1.87], [7.78, 3.63, 8.19], [0.31, 6.28, 6.81], [3.71, 0.43, 5.08], [4.82, 2.61, 2.4], [3.34, 0.7, 3.25], [8.01, 0.02, 7.88], [1.97, 5.84, 4.84], [2.76, 9.43, 1.94], [6.23, 5.19, 8.47], [0.19, 7.4, 5.45], [6.92, 7.31, 9.58], [2.97, 1.93, 1.6], [3.2, 6.7, 9.39], [9.11, 2.74, 0.45], [0.47, 7.77, 0.47], [7.14, 4.8, 7.0], [0.74, 9.12, 2.03], [9.25, 3.7, 5.72], [0.28, 4.16, 1.67], [1.38, 4.45, 5.73], [2.47, 8.56, 4.89], [0.76, 3.57, 7.55], [5.16, 3.28, 4.05], [0.12, 4.46, 4.24], [2.94, 8.0, 0.84], [8.5, 8.03, 8.52], [8.47, 2.36, 7.18], [7.49, 0.67, 0.89], [7.57, 5.23, 0.5], [9.21, 5.95, 8.9], [7.58, 7.36, 2.77], [8.59, 8.12, 1.59], [3.47, 0.04, 9.6], [5.06, 6.29, 6.71], [4.33, 4.91, 5.31], [7.79, 4.43, 2.05], [4.93, 0.87, 2.44], [6.59, 5.99, 2.93], [7.36, 1.96, 8.49], [7.75, 6.03, 8.06], [6.68, 8.69, 4.18], [8.28, 8.9, 5.69], [9.42, 9.51, 0.63], [5.81, 5.4, 4.85], [0.03, 1.48, 9.08], [1.41, 9.57, 4.02], [5.29, 6.85, 9.48], [1.76, 2.74, 8.7], [3.13, 6.66, 6.79], [8.64, 6.38, 1.79], [7.56, 0.77, 5.86], [6.89, 2.12, 6.19], [5.91, 7.53, 1.91], [5.17, 0.98, 4.28], [1.13, 0.81, 1.02], [8.05, 0.25, 4.26]]}}, "density": {"method": "It's an input.", "g_per_cm3": 1.94}, "pressure": {"method": "The static pressure at that density, in r²SCAN+rVV10 by our DFT code.", "known_error": "It was within 1.5 GPa of VASP's in 19 films. It depends on the quench, and isn't a prediction of a deposited film's stress.", "caution": "Some of these results are doubtful; see the notes after them.", "gpa": 11.7, "notes_on_the_results": {"caution": ["At this density the quenched network is strongly compressed, so the values below aren't those of a film that is free of stress."]}}, "thermal_conductivity": {"method": "Calculated by the harmonic theory of Allen and Feldman, in r²SCAN+rVV10 without spin, by our plane-wave PAW DFT code. That relaxed the cell's atoms again at its volume, to 0.003 eV/Å, and found its force constants by perturbation theory, at 500 eV and the k-point (¼, ¼, ¼). They were interpolated to 4×4×4 wavevectors. The long-ranged forces of the Born charges are left out in this cell, where the filled and empty levels at that k-point, which may be a defect's, lie within 0.5 eV, and the levels there are smeared by 0.05 eV. A mode's diffusivity sums its couplings to the others by the heat flux, and we gave that sum's delta function a Gaussian's standard deviation of 2.5 meV, which is four spacings of the lower half of the modes. The modes have Bose–Einstein statistics, and the structure is frozen at every temperature. Anharmonicity, the long free paths of sound waves, any electrons' heat and a film's interfaces are left out.", "known_error": "It failed its check, and can read far too low. For 17 films of silicon nitride, silicon and carbon at room temperature, it gave a median 0.7 of the measured value, and 0.4 to 1.0 for eight in ten. It told them apart no better than one constant does. Hydrogenated silicon came out at a third of the measured value, and a bulk diamond-like carbon at under a tenth. Three carbon films read 0.8 to 1.5 at room temperature, and 0.4 to 0.9 at 100 K.", "at_300_k_w_per_m_k": 1.08, "along_x_y_and_z_at_300_k_w_per_m_k": [0.862, 1.21, 1.16], "by_temperature_w_per_m_k": {"100 K": 0.384, "150 K": 0.606, "200 K": 0.794, "250 K": 0.95, "300 K": 1.08, "400 K": 1.27, "500 K": 1.4, "600 K": 1.49}}, "notes_on_the_results": {"remarks": ["1 of the 6 melts ended with crystallites or stacked layers, and is left out."]}, "run_times": ["r²SCAN+rVV10 relaxation, perturbation theory and Allen–Feldman sums in our DFT code (143 atoms): 566 s on 16 vCPUs (AMD EPYC)."]}